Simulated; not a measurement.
{"formula": "BaAg3", "space_group": "R-3m", "property": "relaxed structure and formation energy", "method": {"name": "r²SCAN", "program": "dft", "known_error": "On alloys and other crystals with few anions or none in our tests, it missed measured formation enthalpies by 0.05 eV per atom and volumes by 1.5% on average. Its competing phases and elements may have used any of our builds. Put on one zero, their energies agreed within 0.13 meV per atom in nine of ten, but about one magnetic run in fifty ended in another state."}, "notes": ["A learned potential took the relaxation's first steps, and DFT finished it. No distortion of lower symmetry was looked for, except any that an order of spins or orbitals brings, so the crystal may be unstable against one.", "The hull is built from a list of measured and predicted phases of these elements, in the same method. Most of those were relaxed by a learned potential and then loosely by DFT, which in a few left the potential's cell as it was.", "In our tests the cohesive energies of 22 transition metals missed by 0.4 eV per atom on average, and a compound carries its elements' errors in proportion.", "The states at the Fermi level are averaged over about 0.1 eV.", "A label such as Ag1 counts that element's sites, in the structure's order.", "The formation energy is relative to bcc Ba and fcc Ag."], "structure": {"cell": {"a": 4.766, "c": 16.696}, "sites": [["Ba", "3a", 0, 0, 0], ["Ag", "3b", 0, 0, 0.5], ["Ag", "6c", 0, 0, 0.1992]], "relaxed_in": "r²SCAN", "before_relaxation": {"source": "a calculated one from the Alexandria database", "space_group": "R-3m", "cell": {"a": 4.829, "c": 16.756}, "sites": [["Ba", "3a", 0, 0, 0], ["Ag", "3b", 0, 0, 0.5], ["Ag", "6c", 0, 0, 0.2004]]}}, "values": {"formation_energy_eV_per_atom": -0.199, "energy_above_hull_meV_per_atom": 28, "cohesive_energy_eV_per_atom": 2.86, "band_gap_eV": 0.0, "states_at_fermi_level_per_eV_per_atom": 0.35, "unenhanced_sommerfeld_coefficient_mJ_per_K2_per_mol_of_atoms": 0.81, "density_g_per_cm3": 6.99, "volume_Å3_per_atom": 27.37, "magnetic_order": "none", "dimensions_of_bonding": 3, "is_polar": false, "nearest_neighbours_Å": {"Ag–Ag": 2.8, "Ba–Ag": 3.33}, "neighbours": {"Ba": "14 Ag (2 at 3.33, 6 at 3.55 and 6 at 3.91 Å)", "Ag1": "6 Ag at 2.80 Å and 6 Ba at 3.91 Å [distorted icosahedron]", "Ag2": "6 Ag (3 at 2.80 and 3 at 2.96 Å) and 4 Ba (1 at 3.33 and 3 at 3.55 Å)"}, "lowest_mixture_of_other_formulas": [{"formula": "BaAg2", "space_group": "P6/mmm", "share_of_atoms": 0.5, "formation_energy_eV_per_atom": -0.291, "structure_is_from": "the Materials Project"}, {"formula": "BaAg5", "space_group": "P6/mmm", "share_of_atoms": 0.5, "formation_energy_eV_per_atom": -0.164, "structure_is_from": "the Materials Project"}], "energy_above_that_mixture_meV_per_atom": 28}, "notes_on_the_results": {"notes": ["The BaAg₂ in the mixture lies 7 meV per atom below a measured form, which is in space group Imma (COD 2009180).", "Learned potentials relaxed some other structures of this formula and put them higher, and DFT didn't calculate them. The nearest are in space groups P6_3/mmc and P4mm, and are estimated to lie about 75 and 200 meV per atom higher.", "The relaxed crystal is itself among the listed phases, one from Alexandria.", "No lower state came from starting with parallel spins."]}, "run_times": {"relaxation_and_ground_state": ["The learned potential PET-MAD, first guess at the structure, which DFT may not use (4 atoms): 12 s on 4 vCPUs (AMD EPYC).", "r²SCAN single point, 4 runs (4 atoms): from 6 s (320 k-points, light settings) to 11 s (320 k-points, spin-polarised, light settings) on 4 vCPUs (AMD EPYC), summing to 33 s.", "r²SCAN relaxation (4 atoms, 432 k-points, 5 steps): 14 s on 4 vCPUs (AMD EPYC).", "r²SCAN relaxation (4 atoms, 1,960 k-points, 5 steps): 14 s on 16 vCPUs (AMD EPYC).", "r²SCAN single point with band energies (4 atoms, 448 k-points, bands at 196 k-points): 20 s on 4 vCPUs (AMD EPYC).", "Together these used 9.0 vCPU-minutes."]}}